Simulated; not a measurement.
{"kind": "a ferroelectric domain wall's energy and its barrier to moving", "material": "GaN", "phase": "wurtzite (P6₃mc), whose non-polar parent has flat hexagonal layers. That phase is assumed, and needn't be the stable one, nor switch in practice", "condition": "a bulk crystal strained across its polar axis, by +5% in both directions, with c relaxed, as in a film", "wall": "180° wall on (10-10), the zigzag inversion boundary IDB*", "method": "Plane-wave PAW DFT at 0 K, with no applied field and no zero-point energy, in our DFT code, whose builds are named with the runs below. The main method is r²SCAN+rVV10, on whose forces the structures were relaxed. The periodic cell has 36 sites and two walls, and is 26 Å long. Its first two vectors are the single domain's, and its third was free, under that domain's own stress, so that the energies are enthalpies. The two domains were joined at a plane and relaxed, from 3 starts. The learned potential PET-MAD then relaxed 15 shaken or shifted copies of one wall, and found no other low form that passed our tests. The step is a climbing elastic band of 7 images, on which one wall moves by 2.89 Å to its next like place, everywhere at once. PET-MAD relaxed 4 starting paths, and DFT 2 of them, with steps that the potential proposed. All that was done again in r²SCAN and PBEsol, each from its own relaxed crystal. The values in LDA and HSE06 are single points on the main method's structures, stretched to each one's own lattice, which tend to agree better than separate relaxations would. Our DFT code's energies are on a 4×6×1 k-mesh through Γ, where the relaxations had it shifted, at a cutoff of 540 eV (510 in HSE06). Its search for lower electronic states was on for each of those points, which were closed shells, without spin. A real wall moves far more easily, by small nuclei and with the help of heat.", "numerical_checks": "In a few early wurtzites and PbTiO₃, VASP's wall energies and barriers on the same structures lay within 3% of these. In 19 walls a search three times as wide changed no energy by over 0.1%, and lowered no barrier by over 3.4 mJ/m² (7%). In short cells of 17 wurtzites and PbTiO₃ the RPA's wall energies lay 3 to 14% over r²SCAN's, and its barriers within 9%. In AgI, CuI and CuBr its energies were 25 to 290% higher, and its barriers up to 41%. In nine fluorites its energies lay within 3%, but for the Pbca wall's, which were about 10 mJ/m² (35 to 71%) lower, and its barriers were up to 54% higher. In longer cells GaN's values moved by under 1%, and the energy and barrier of PbTiO₃'s 90° wall by 1.5 and 11%.", "series": ["The 180° wall on (10-10), the zigzag inversion boundary IDB*, in bulk GaN that is strained across its polar axis, changing the biaxial strain"], "lab_check": "No measured barrier or binding energy was found, nor any directly measured wall energy, so those are unchecked. The main method met five of six marks on walls' structure and gap, which were set beforehand. At GaN's (10-10) wall one domain's Ga layers lie 7.5 pm along c from the other's N layers, against a measured 8 ± 1 (7% less), and the wall expands by 4.7 pm, against 0 ± 4, which is the miss (1.7% of the planes' spacing; Labat et al., doi:10.1021/acsnano.5b03857). That plane is lower than (11-20), as is seen. The gap there is unchanged within 0.4%, where luminescence suggests a fall of 0.55% (arXiv:1607.04036). That met its mark only barely, so small changes of a gap shouldn't be trusted. In GaN with 31% Sc, the steps between facing columns are 2% larger for the metals, and 15% smaller for N, than those imaged in a film that its authors modelled at that share (arXiv:2312.08645).", "wall_energy_mJ_per_m2": {"r²SCAN+rVV10": 251.7, "r²SCAN": 238.3, "PBEsol": 232.9, "LDA": 253.5, "HSE06": 231.0}, "barrier_to_one_step_mJ_per_m2": {"r²SCAN+rVV10": 389.4, "r²SCAN": 392.9, "PBEsol": 371.0, "LDA": 391.4, "HSE06": 393.3}, "agreement": "The methods agree on the sign of the wall's energy, and span 9% of the largest value. The methods agree on the sign of the barrier, and span 6% of the largest value.", "frame": "The wall lies in the xy plane, with the domain A above it and B below, and a step moves it upwards, so that B grows. From the non-polar parent, A's cations are shifted against its anions towards +x, and B's towards −x, and at a 90° wall both towards +z as well. A row is a line of atoms along x.", "in_r²SCAN+rVV10": {"single_domain": {"lattice_Å": {"a": 3.336, "c": 5.049}, "tensile_stress_GPa": {"a": 18.5, "c": 0.0}, "change_of_polarisation_as_the_wall_passes_by_Berry_phases_µC_per_cm2": 234.5}, "expansion_across_the_wall_pm": 6, "offset_of_A's_cation_lattice_from_B's_along_x_and_y_pm": [65, 0], "rows_across_the_wall": {"columns": "element, height above the wall (Å), shift along x (Å) from the middle of its three anions in the basal plane and the two along c", "rows": ["Ga -4.8 -0.565", "Ga -3.9 -0.570", "Ga -1.9 -0.561", "Ga -1.0 -0.451", "Ga 1.0 0.451", "Ga 1.9 0.561", "Ga 3.9 0.570", "Ga 4.8 0.565", "Ga 6.7 0.566"]}, "bonds_and_charges": {"about": "An ion's neighbours are the counter-ions within 1.27 times the mean of its three shortest bonds.", "in_a_domain": {"Ga": {"ions_by_number_of_neighbours": {"4": 2}, "shortest_mean_longest_bond_Å": [1.958, 1.995, 2.008], "least_and_most_Bader_charge": [1.64, 1.64]}, "N": {"least_and_most_Bader_charge": [-1.64, -1.64]}}, "within_2.9_Å_of_the_wall": {"Ga": {"ions_by_number_of_neighbours": {"4": 4}, "shortest_mean_longest_bond_Å": [1.956, 1.994, 2.025], "least_and_most_Bader_charge": [1.64, 1.66]}, "N": {"least_and_most_Bader_charge": [-1.65, -1.64]}}, "the_same_at_the_top_of_the_step": {"Ga": {"ions_by_number_of_neighbours": {"4": 4}, "shortest_mean_longest_bond_Å": [1.953, 2.012, 2.414], "least_and_most_Bader_charge": [1.63, 1.66]}, "N": {"least_and_most_Bader_charge": [-1.67, -1.64]}}}, "step": {"wall's_area_in_the_cell_Å2": 16.8, "images'_energies_meV": [0, 162, 361, 409, 337, 409, 356, 157, 0], "share_of_the_step's_dipole_by_formal_charges": [0.0, 0.12, 0.24, 0.32, 0.5, 0.68, 0.77, 0.88, 1.0], "furthest_move": "Ga, by 0.62 Å", "order": "The cell's 2 moving rows go one after another.", "field_that_would_tilt_every_image_below_the_start_to_first_order_MV_per_cm": 21.0}}, "in_r²SCAN": {"lattice_Å": {"a": 3.343, "c": 5.063}, "tensile_stress_GPa": {"a": 18.3, "c": 0.0}, "change_of_polarisation_as_the_wall_passes_by_Berry_phases_µC_per_cm2": 234.5}, "in_PBEsol": {"lattice_Å": {"a": 3.342, "c": 5.061}, "tensile_stress_GPa": {"a": 17.4, "c": 0.0}, "change_of_polarisation_as_the_wall_passes_by_Berry_phases_µC_per_cm2": 234.3}, "band_edges": {"about": "On the k-mesh, with the potentials lined up in the middles of the domains.", "r²SCAN+rVV10": {"gap_of_a_single_domain_eV": 1.698, "gap_of_the_cell_with_walls_eV": 1.662, "shifts_of_its_valence_and_conduction_edges_eV": [0.03, -0.01]}, "HSE06": {"gap_of_a_single_domain_eV": 2.508, "gap_of_the_cell_with_walls_eV": 2.472, "shifts_of_its_valence_and_conduction_edges_eV": [0.03, -0.01]}}, "structure_in_r²SCAN+rVV10": {"about": "The atoms within 5.5 Å of the plane where the domains were joined, in Å.", "cell": [[5.049, 0.0, 0.0], [0.0, 3.336, 0.0], [0.0, 1.668, 26.115]], "atoms": ["Ga -0.412 1.668 -4.833", "N 2.678 1.668 -4.837", "Ga 2.109 0.000 -3.881", "N 0.153 0.000 -3.872", "Ga -0.411 0.000 -1.936", "N 2.682 0.000 -1.951", "Ga 2.129 1.668 -1.012", "N 0.142 1.668 -0.999", "Ga 0.217 1.668 1.025", "N 2.204 1.668 1.012", "Ga 2.757 3.336 1.949", "N -0.337 3.336 1.964", "Ga 0.237 3.336 3.894", "N 2.193 3.336 3.886", "Ga 2.757 1.668 4.847", "N -0.332 1.668 4.851"]}, "run_times": ["r²SCAN+rVV10 relaxation of the unit cell in our DFT code, with starts or steps proposed by the learned potential PET-MAD, and its Berry phases, 2 runs (4 atoms): 25 to 29 s each on 8 vCPUs (AMD EPYC).", "r²SCAN+rVV10 relaxations and elastic bands of a clean wall in our DFT code, with starts or steps proposed by the learned potential PET-MAD (36 atoms): 479 s on 8 vCPUs (AMD EPYC).", "r²SCAN+rVV10 single points in our DFT code, with a search for lower electronic states (36 atoms): 42 s on 8 vCPUs (AMD EPYC).", "LDA relaxation of the unit cell in our DFT code, with starts or steps proposed by the learned potential PET-MAD, and its Berry phases, 2 runs (4 atoms): 28 to 34 s each on 8 vCPUs (AMD EPYC).", "LDA single points in our DFT code, with a search for lower electronic states (36 atoms): 29 s on 8 vCPUs (AMD EPYC).", "HSE06 relaxation of the unit cell in our DFT code, with starts or steps proposed by the learned potential PET-MAD, 2 runs (4 atoms): 28 to 31 s each on 8 vCPUs (AMD EPYC).", "HSE06 single points in our DFT code, with a search for lower electronic states (36 atoms): 24 s on one H200.", "r²SCAN relaxation of the unit cell in our DFT code, with starts or steps proposed by the learned potential PET-MAD, and its Berry phases, 2 runs (4 atoms): 25 to 31 s each on 8 vCPUs (AMD EPYC).", "r²SCAN relaxations and elastic bands of a clean wall in our DFT code, with starts or steps proposed by the learned potential PET-MAD (36 atoms): 475 s on 8 vCPUs (AMD EPYC).", "r²SCAN single points in our DFT code, with a search for lower electronic states (36 atoms): 34 s on 8 vCPUs (AMD EPYC).", "PBEsol relaxation of the unit cell in our DFT code, with starts or steps proposed by the learned potential PET-MAD, and its Berry phases, 2 runs (4 atoms): 22 to 28 s each on 8 vCPUs (AMD EPYC).", "PBEsol relaxations and elastic bands of a clean wall in our DFT code, with starts or steps proposed by the learned potential PET-MAD (36 atoms): 530 s on 8 vCPUs (AMD EPYC).", "PBEsol single points in our DFT code, with a search for lower electronic states (36 atoms): 29 s on 8 vCPUs (AMD EPYC)."]}